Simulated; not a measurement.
{"formula": "BaPd3", "space_group": "R-3m", "property": "orbital make-up of the electronic states", "method": {"name": "r²SCAN, with Löwdin's projections of the states", "program": "our DFT code", "known_error": "In our tests on 61 crystals, our DFT code and VASP agreed within 0.05 eV on a centre and 1 point on a share nine times in ten, but another choice of orbitals often changes a share by 10 to 60% of itself, and typically moves a centre by 0.1 eV, or by 0.3 for an early metal's d and 0.7 for a metal's p."}, "notes": ["Our DFT code projects the states on free atoms' orbitals, made orthogonal by Löwdin's method, and our own script averages over energy, so counts and shares are approximate.", "A shell's centre is the mean energy of the middle 80% of its filled states, over all its element's atoms, and its marks are the means around their 10% and 90% points. Its count includes its share of the bonds, so a formally empty shell has one too.", "Energies are from the Fermi level, and states are counted down to −12 eV, or −17 for Ba 5p. A shell may have gaps between its marks, so its centre is a mean and needn't be a level. Weight in a distant band can pull a mark far out, and the centre too.", "Densities of states are of both spins, and are converged to about 5%, except beside narrow peaks and in dips. Those at the Fermi level are averaged over about 0.1 eV, so beside a steep edge they take in its tail.", "The rest of the states lies in shells that aren't named, such as most elements' outer s, or in no orbital, as between the atoms. Most metals' empty p shells aren't projected on, so their neighbours' counts and shares take in part of that weight.", "The empty d shell of Ba is projected on for the shares, and not for the counts.", "The d shell of Ba is wide enough to take in part of the neighbours' states, so its weight at the Fermi level can be too high.", "These states are calculated without spin–orbit coupling, which would split Ba 5p."], "caution": "The crystal's structure or ground state is in some doubt; see the notes after the results.", "values": {"filled_shells": {"Ba 5p": {"electrons_per_atom": 5.9, "centre_eV": -13.12, "lower_mark_eV": -13.8, "upper_mark_eV": -11.8}, "Pd 4d": {"electrons_per_atom": 9.5, "centre_eV": -2.25, "lower_mark_eV": -3.7, "upper_mark_eV": -0.8}}, "states_at_the_fermi_level_per_eV_per_atom": 0.78, "mean_states_per_eV_per_atom_in_ranges_from_the_fermi_level": {"−1.5 to 0 eV": 1.58, "−0.3 to 0 eV": 0.87, "0 to 0.3 eV": 0.44, "0 to 1.5 eV": 0.29}, "shares_at_the_fermi_level_percent": {"Pd 4d": 87, "Ba 5d": 5, "the rest": 8}, "states_at_the_fermi_level_per_eV_per_atom_of_its_element": {"Ba 5d": 0.16, "Pd 4d": 0.9}}, "structure": {"cell": {"a": 5.586, "c": 27.155}, "sites": [["Ba", "3a", 0, 0, 0], ["Ba", "6c", 0, 0, 0.1393], ["Pd", "3b", 0, 0, 0.5], ["Pd", "6c", 0, 0, 0.3323], ["Pd", "18h", 0.1665, 0.8335, 0.2514]], "relaxed_in": "r²SCAN", "starting_structure": "a calculated one from the Open Quantum Materials Database"}, "ground_state": {"method": "r²SCAN", "program": "our DFT code", "energy_above_hull_meV_per_atom": 0, "magnetic_order": "ferromagnetic", "kind_of_order_is_decided_in_this_method": false}, "notes_on_the_results": {"notes": ["Within 1.5 eV of the Fermi level the density of states, per eV and atom and averaged over about 0.1 eV, is highest (3.00) at −1.45 eV. Within 1.5 eV of the Fermi level it is lowest (0.12) at +0.35 eV.", "The remaining notes are on the crystal's structure and ground state.", "The magnetic order is undecided, since the lowest states are too close to rank with confidence. DFT often gives a metal weak moments that the real one lacks, so this one's may not be real."]}, "run_times": {"this_property": ["Our DFT code, r²SCAN single point with density of states, 2 runs (12 atoms, 8×8×8 k-mesh, 14×14×14 k-mesh for the density of states, spin-polarised): 83 s to 2.0 min each on 16 vCPUs (AMD EPYC).", "Of these, the runs added for the analysis of the shells (methods run: r²SCAN) used 33 vCPU-minutes.", "Of these, the runs added for the analysis of the Fermi level (methods run: r²SCAN) used 22 vCPU-minutes.", "A calculation may also rest on runs that weren't added for it."]}}